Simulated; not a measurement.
{"formula": "Zn3CoO4", "space_group": "Pmn2_1", "property": "effective masses", "method": {"name": "r²SCAN+U without spin–orbit coupling or phonons, as the bare bands' conductivity masses, averaged over each edge's carriers at 300 K", "program": "The DFT code and BoltzTraP2 26.3.1"}, "notes": ["A carrier's mass is the harmonic mean over directions.", "The distance to the next band is the least at one k-point, among the states within 0.1 eV of the edge.", "The masses are averaged over magnetic domains.", "The moments are held in their order, which a real crystal may have lost at 300 K. Another order, even of nearly the same energy, can halve or double a heavy mass.", "These masses can depend strongly on the U, and with the same U two codes differed by a quarter in one of our tests. Real carriers in such a crystal may hop as small polarons, which are left out.", "The remaining notes are on the crystal's structure and ground state.", "In our tests on oxides, the gap in r²SCAN with a U missed measured ones by 0.5 eV on average, and was about as often too wide as too narrow.", "r²SCAN+U can choose the wrong magnetic order, or give one to a crystal that really has none."], "caution": "Some of these results are doubtful; see the notes after them.", "values": {"electron_mass_mₑ": 0.26, "electron_masses_by_direction_mₑ": {"along c": 0.25, "along b": 0.26, "along a": 0.26}, "electron_density_of_states_mass_mₑ": 0.25, "effective_density_of_conduction_states_at_300_K_per_cm3": 3.1e+18, "distance_to_the_next_conduction_band_of_its_spin_eV": 2.58, "hole_mass_mₑ": 7.6, "hole_masses_by_direction_mₑ": {"along b": 6.2, "along a": 8.1, "along c": 9.1}, "hole_density_of_states_mass_mₑ": 7.3, "effective_density_of_valence_states_at_300_K_per_cm3": 4.9e+20, "distance_to_the_next_valence_band_of_its_spin_eV": 0.0}, "structure": {"cell": {"a": 6.484, "b": 5.616, "c": 5.215}, "sites": [["Zn", "2a", 0, 0.1677, 0], ["Zn", "4b", 0.2501, 0.3337, 0.4998], ["Co", "2a", 0, 0.8337, 0.4998], ["O", "2a", 0, 0.169, 0.3793], ["O", "2a", 0, 0.834, 0.8829], ["O", "4b", 0.2513, 0.6658, 0.379]], "relaxed_in": "r²SCAN+U (U = 2.3 eV on Co)", "starting_structure": "a calculated one from the Alexandria database"}, "ground_state": {"method": "r²SCAN+U", "program": "dft", "energy_above_hull_meV_per_atom": 5, "magnetic_order": "antiferromagnetic"}, "notes_on_the_results": {"notes": ["The gap of these bands, 1.22 eV, is well under HSE06's, 2.18, but HSE06 can overstate the gaps of such compounds, so either may be the nearer.", "The magnetic cell is twice as large as the crystal's primitive cell. That folds the bands, so the next band can be the same one, brought from another wavevector."], "on_the_method": {"known_error": "We have no test on magnets or on bands as narrow as its holes', whose masses depend strongly on the functional and the U, and whose real carriers often hop as small polarons."}}, "run_times": {"this_property": ["r²SCAN+U single point with band energies, 8 runs (32 atoms, 120 k-points, spin-polarised): from 63 s (bands at 46 k-points) to 3.0 min (bands at 262 k-points) on 16 vCPUs (AMD EPYC), summing to 19 min.", "BoltzTraP2, band interpolation and Boltzmann transport (32 atoms, 16 bands, 526 irreducible k-points): 22 s on 4 vCPUs (AMD EPYC).", "Together these used 5.1 vCPU-hours."]}}